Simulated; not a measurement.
{"formula": "LiAgCuCl4", "space_group": "Imma", "property": "orbital make-up of the electronic states", "method": {"name": "r²SCAN+U (U = 3 eV on Cu), with Löwdin's projections of the states", "program": "our DFT code", "known_error": "In our tests on eleven compounds of Cr to Ni, VASP's U, which acts on other orbitals than our DFT code's, gave the d states 1 to 9 points more of the valence edge, in one made the lowest empty state another band's, and moved the d states' centre up by up to 0.4 eV and the anion's p down by up to 0.6 in the five where those were compared, while another choice of orbitals often changes a share by 10 to 60% of itself."}, "notes": ["Our DFT code projects the states on free atoms' orbitals, made orthogonal by Löwdin's method, and our own script averages over energy, so counts and shares are approximate.", "A shell's centre is the mean energy of the middle 80% of its filled states, over all its element's atoms, and its marks are the means around their 10% and 90% points. Its count includes its share of the bonds, so a formally empty shell has one too.", "Energies are from the valence-band top, and states are counted down to −12 eV, or −17 for Cl 3p. A shell may have gaps between its marks, so its centre is a mean and needn't be a level. Weight in a distant band can pull a mark far out, and the centre too.", "The U lowers the filled states of the shell that it acts on and raises the empty ones, so these figures depend on its size.", "The shares of the highest filled and the lowest empty state are means over any states that are degenerate with them. Those within 0.3 eV can differ, since a flatter band nearby can outweigh that state.", "The rest of the states lies in shells that aren't named, such as most elements' outer s, or in no orbital, as between the atoms. Most metals' empty p shells aren't projected on, so their neighbours' counts and shares take in part of that weight.", "The remaining notes are on the crystal's structure and ground state.", "In our tests on five chlorides and bromides, the gap in r²SCAN with a U was up to 1.5 eV too narrow.", "r²SCAN+U can choose the wrong magnetic order, or give one to a crystal that really has none.", "Where Cu is beyond divalent, the gap and the moments can be false: r²SCAN with a U gave both to LaCuO₃, whose films are paramagnetic metals (Wang et al., arXiv:2504.07369, 2025)."], "caution": "The crystal's structure or ground state is in some doubt; see the notes after the results.", "structure": {"cell": {"a": 7.693, "b": 7.761, "c": 9.922}, "sites": [["Li", "4c", 0.25, 0.25, 0.25], ["Ag", "4e", 0, 0.25, 0.639], ["Cu", "4a", 0, 0, 0], ["Cl", "8h", 0, 0.029, 0.2275], ["Cl", "8i", 0.2207, 0.25, -0.0025]], "relaxed_in": "r²SCAN+U (U = 3 eV on Cu)", "starting_structure": "a calculated one from the Alexandria database"}, "values": {"filled_shells": {"Ag 4d": {"electrons_per_atom": 9.9, "centre_eV": -1.63, "lower_mark_eV": -3.4, "upper_mark_eV": -0.3}, "Cu 3d": {"electrons_per_atom": 9.4, "centre_eV": -3.66, "lower_mark_eV": -5.0, "upper_mark_eV": -1.9}, "Cl 3p": {"electrons_per_atom": 5.6, "centre_eV": -2.54, "lower_mark_eV": -4.4, "upper_mark_eV": -0.6}}, "shares_within_0.3_eV_of_the_valence_band_top_percent": {"Cl 3p": 53, "Ag 4d": 41, "Cu 3d": 5, "the rest": 1}, "shares_within_0.3_eV_of_the_conduction_band_bottom_percent": {"Cu 3d": 53, "Cl 3p": 39, "Ag 4d": 4, "the rest": 3}, "shares_of_the_highest_filled_state_percent": {"Cl 3p": 55, "Ag 4d": 41, "Cu 3d": 4, "the rest": 1}, "shares_of_the_lowest_empty_state_percent": {"Cu 3d": 57, "Cl 3p": 30, "Ag 4d": 4, "the rest": 9}}, "ground_state": {"method": "r²SCAN+U", "program": "our DFT code", "energy_above_hull_meV_per_atom": 35, "magnetic_order": "antiferromagnetic"}, "notes_on_the_results": {"notes": ["The remaining notes are on the crystal's structure and ground state.", "The electrons with a U may settle in several states, and this is the lowest that a search found in this cell."]}, "run_times": {"this_property": ["Our DFT code, r²SCAN+U single point with density of states (28 atoms, 48 k-points, 336-point k-mesh for the density of states, spin-polarised): 4.6 min on 16 vCPUs (Intel Xeon)."]}}